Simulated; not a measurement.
{"material": "Ir(111) on GaPO₄(01−12) (berlinite structure)", "family": "metal films on oxides and halides", "design": {"metal": "Ir(111)", "substrate": "GaPO4(01-12)"}, "interface": "Ir(111) on GaPO₄(01−12) (berlinite structure)", "metal_structure": "fcc", "model": "A clean film on a clean face, at 0 K. It is strained to a common cell with at least six of its atoms to a layer, and never to a smaller one or a multiple of that, even where the two lattices match, so it usually meets the face at many different sites. The work of adhesion is the work to part them, or twice the metal's surface energy if that is less. The contact angle follows from it by the Young–Dupré equation.", "method": "r²SCAN+rVV10 with PAW at 450 eV, in the DFT code. The learned potential PET-MAD searched for the face's reconstruction and the film's placing, and DFT relaxed the lowest that it found, with the ceramic's lower half held and the film's outer layers rigid. There is no dipole correction. Each material's crystal and surface energy, and an insulator's band edges, were calculated once beforehand, and aren't among this design's timed runs.", "check_against_measurements": {"summary": "The work of adhesion was compared with published wetting, mostly read at second hand (Harding 1970, Ogino 1973, Li 1992, Gladkikh 2015, and others). Nearly all is of liquid drops, whose works were divided by 0.78, the median ratio of the liquids' measured tensions to the calculated surface energies. On 46 pairs, changes were 0.73 J/m² off, against 0.84 for predicting none, but changes of substrate alone were no better than predicting none, and Fe, Co and Ni on silica came out about 1 J/m² too low. So the least change is supported only for a change of metal. A single contact angle, fitted to all pairs, does better, at 0.60. Pairs that reacted in the laboratory were left out, though some are allowed here, such as Ti on MgO. The angle was not scored, and the height and the barrier are unchecked. Three pairs that were found later, on Y₂O₃ and BaTiO₃, were missed by 0.4 to 0.6 J/m², and leave those figures nearly as they are. Only 16 of the listed crystals were compared, so the rest are unchecked, as are films of Sb, Bi and compounds.", "properties": {"work of adhesion": {"bar": "missed, with an error in a change of 0.73 J/m² where at most 0.45 was allowed, and 73% of signs right where 80% were needed", "least_change_taken_as_resolved": "0.8 J/m²"}}, "failed": {"a work of adhesion's change between two substrates": "an error in a change of 0.68 J/m², against a bar of 0.45 and 0.60 for predicting no change"}}, "known_limit": "The work to part is the strained film's, while the metal's surface energy is the unstrained one. The contact angle, the cap on the work of adhesion and any interface energy therefore mix the two, and may be biased where the strain changes the film's area by over 5%, as it does in this cell. The size of that bias wasn't calculated.", "work_of_adhesion_J_per_m2": 1.08, "work_to_part_J_per_m2": 1.08, "work_to_part_before_sides_relax_J_per_m2": 1.89, "work_to_part_by_PET_MAD_J_per_m2": 0.74, "given_back_as_sides_relax_J_per_m2": {"film": 0.02, "ceramic": 0.79}, "contact_angle_degrees": 129, "metal_surface_energy_J_per_m2": 2.91, "ceramic_surface_energy_mean_of_both_faces_J_per_m2": 1.03, "first_layer_above_highest_ceramic_atom_angstrom": 2.09, "first_layer_to_nearest_ceramic_atom": {"Ir–O": {"least_angstrom": 2.05, "mean_angstrom": 2.9, "film_atoms": 10, "film_atoms_near_the_least": 2, "near_means_within_angstrom": 0.35}, "Ir–Ga": {"least_angstrom": 2.48, "mean_angstrom": 3.56, "film_atoms": 10, "film_atoms_near_the_least": 1, "near_means_within_angstrom": 0.35}, "Ir–P": {"least_angstrom": 3.28, "mean_angstrom": 3.74, "film_atoms": 10, "film_atoms_near_the_least": 3, "near_means_within_angstrom": 0.35}}, "in_the_top_angstrom_of_a_cell_of_the_bare_face": "5 O", "area_angstrom2": 67.1, "film_principal_strains": [0.0317, 0.0222], "angle_as_laid_between_film_shortest_in_plane_bond_and_face_shortest_repeat_degrees": 29.8, "k_mesh": [5, 2, 1], "electron_barrier_with_HSE06_edges_eV": 2.7, "ceramic_HSE06_gap_on_its_mesh_eV": 6.73, "barrier_range_over_the_middle_atoms_eV": 0.64, "barrier_definition": "The bulk's HSE06 conduction edge, lined up on the electrostatic potential at the slab's middle atoms, less the slab's r²SCAN+rVV10 Fermi level. The range is the span of those atoms' line-ups. That span is between single sites of a thin, relaxed slab, and isn't the mean's error. In 173 test designs the innermost atoms alone moved the mean by at most about 0.25 eV.", "bulk_HSE06_and_r2SCAN_edges_seconds_on_16_CPUs": 39, "crystals": ["GaPO₄ is indexed in P3121, with a = 4.845 Å, c = 11.027 Å, as DFT relaxed it. It started from the Crystallography Open Database's entry 1518035, which PET-MAD relaxed first."], "structure_relaxed_by_PET_MAD": {"cell_angstrom": [[4.845, 0.0, 0.0], [0.0, 13.857, 0.0], [0.0, 0.0, 28.494]], "elements": ["O", "O", "O", "O", "Ga", "P", "O", "O", "Ga", "P", "O", "O", "P", "Ga", "O", "O", "O", "O", "O", "O", "O", "O", "Ga", "P", "O", "O", "Ga", "P", "O", "O", "P", "Ga", "O", "O", "O", "O", "O", "O", "O", "O", "Ga", "P", "O", "O", "Ga", "P", "O", "O", "P", "Ga", "O", "O", "O", "O", "Ir", "Ir", "Ir", "Ir", "Ir", "Ir", "Ir", "Ir", "Ir", "Ir", "Ir", "Ir", "Ir", "Ir", "Ir", "Ir", "Ir", "Ir", "Ir", "Ir", "Ir", "Ir", "Ir", "Ir", "Ir", "Ir", "Ir", "Ir", "Ir", "Ir", "Ir", "Ir", "Ir", "Ir", "Ir", "Ir", "Ir", "Ir", "Ir", "Ir"], "positions_angstrom": [[3.423, 12.635, 5.5], [2.491, 5.379, 5.709], [3.351, 7.735, 6.13], [0.711, 1.066, 6.092], [3.597, 4.092, 6.609], [2.58, 11.627, 6.325], [2.189, 10.275, 5.687], [2.703, 2.506, 6.592], [4.74, 13.369, 6.599], [2.809, 6.449, 6.788], [3.576, 11.097, 7.419], [0.46, 3.511, 6.568], [1.225, 2.236, 6.932], [3.256, 9.304, 7.031], [1.346, 12.3, 6.93], [3.885, 5.675, 7.597], [1.622, 6.862, 7.692], [3.688, 13.845, 8.04], [1.105, 1.915, 8.437], [3.729, 8.66, 8.71], [0.649, 10.251, 9.437], [3.189, 3.619, 9.442], [1.326, 6.473, 9.5], [3.752, 13.405, 9.506], [3.016, 12.082, 9.761], [0.376, 4.962, 9.894], [2.193, 2.157, 9.899], [4.608, 9.086, 9.899], [0.376, 13.209, 9.904], [2.994, 6.072, 10.16], [3.763, 4.769, 10.3], [1.332, 11.704, 10.305], [3.16, 0.685, 10.354], [0.684, 7.944, 10.313], [3.72, 9.44, 11.11], [1.224, 2.429, 11.463], [3.715, 4.344, 11.81], [1.447, 11.121, 12.047], [3.061, 12.737, 13.098], [1.062, 6.161, 12.065], [3.752, 8.965, 12.865], [1.373, 1.96, 12.931], [0.513, 0.753, 13.272], [2.855, 7.396, 13.359], [0.287, 4.691, 12.911], [2.148, 11.543, 13.348], [2.828, 1.722, 13.296], [0.61, 8.413, 13.306], [1.359, 7.082, 13.267], [3.742, 0.305, 14.159], [0.888, 3.226, 13.767], [3.04, 10.326, 13.85], [1.036, 11.755, 14.368], [0.836, 6.06, 14.346], [3.368, 2.073, 16.48], [0.968, 0.692, 16.495], [3.373, 4.78, 16.519], [0.956, 3.404, 16.47], [3.369, 7.599, 16.504], [0.937, 6.185, 16.465], [3.381, 10.315, 16.444], [0.945, 8.946, 16.503], [3.396, 13.192, 16.462], [0.976, 11.738, 16.427], [0.121, 2.041, 18.646], [2.561, 0.652, 18.637], [0.144, 4.81, 18.633], [2.555, 3.42, 18.647], [0.135, 7.567, 18.629], [2.527, 6.197, 18.628], [0.127, 10.381, 18.596], [2.576, 8.981, 18.637], [0.148, 13.099, 18.611], [2.545, 11.744, 18.598], [1.744, 2.04, 20.78], [-0.678, 0.654, 20.78], [1.744, 4.811, 20.78], [-0.678, 3.425, 20.78], [1.744, 7.582, 20.78], [-0.678, 6.197, 20.78], [1.744, 10.354, 20.78], [-0.678, 8.968, 20.78], [1.744, 13.125, 20.78], [-0.678, 11.74, 20.78], [3.359, 2.04, 22.994], [0.937, 0.654, 22.994], [3.359, 4.811, 22.994], [0.937, 3.425, 22.994], [3.359, 7.582, 22.994], [0.937, 6.197, 22.994], [3.359, 10.354, 22.994], [0.937, 8.968, 22.994], [3.359, 13.125, 22.994], [0.937, 11.74, 22.994]]}, "structure_relaxed_by_DFT": {"cell_angstrom": [[4.845, 0.0, 0.0], [0.0, 13.857, 0.0], [0.0, 0.0, 28.494]], "elements": ["O", "O", "O", "O", "Ga", "P", "O", "O", "Ga", "P", "O", "O", "P", "Ga", "O", "O", "O", "O", "O", "O", "O", "O", "Ga", "P", "O", "O", "Ga", "P", "O", "O", "P", "Ga", "O", "O", "O", "O", "O", "O", "O", "O", "Ga", "P", "O", "O", "Ga", "P", "O", "O", "P", "Ga", "O", "O", "O", "O", "Ir", "Ir", "Ir", "Ir", "Ir", "Ir", "Ir", "Ir", "Ir", "Ir", "Ir", "Ir", "Ir", "Ir", "Ir", "Ir", "Ir", "Ir", "Ir", "Ir", "Ir", "Ir", "Ir", "Ir", "Ir", "Ir", "Ir", "Ir", "Ir", "Ir", "Ir", "Ir", "Ir", "Ir", "Ir", "Ir", "Ir", "Ir", "Ir", "Ir"], "positions_angstrom": [[3.423, 12.635, 5.5], [2.491, 5.379, 5.709], [3.351, 7.735, 6.13], [0.711, 1.066, 6.092], [3.597, 4.092, 6.609], [2.58, 11.627, 6.325], [2.189, 10.275, 5.687], [2.703, 2.506, 6.592], [4.74, 13.369, 6.599], [2.809, 6.449, 6.788], [3.576, 11.097, 7.419], [0.46, 3.511, 6.568], [1.225, 2.236, 6.932], [3.256, 9.304, 7.031], [1.346, 12.3, 6.93], [3.885, 5.675, 7.597], [1.622, 6.862, 7.692], [3.688, 13.845, 8.04], [1.105, 1.915, 8.437], [3.729, 8.66, 8.71], [0.649, 10.251, 9.437], [3.189, 3.619, 9.442], [1.326, 6.473, 9.5], [3.752, 13.405, 9.506], [3.016, 12.082, 9.761], [0.376, 4.962, 9.894], [2.193, 2.157, 9.899], [4.608, 9.086, 9.899], [0.376, 13.209, 9.904], [2.999, 6.076, 10.14], [3.764, 4.771, 10.308], [1.33, 11.702, 10.312], [3.162, 0.688, 10.343], [0.7, 7.952, 10.291], [3.718, 9.426, 11.105], [1.19, 2.415, 11.422], [3.705, 4.359, 11.813], [1.443, 11.072, 12.021], [3.045, 12.742, 12.976], [1.067, 6.161, 12.026], [3.763, 8.981, 12.879], [1.356, 1.957, 12.897], [0.506, 0.745, 13.24], [2.867, 7.398, 13.312], [0.261, 4.718, 12.938], [2.148, 11.553, 13.305], [2.819, 1.718, 13.232], [0.632, 8.428, 13.259], [1.37, 7.091, 13.218], [3.712, 0.276, 14.098], [0.885, 3.225, 13.726], [3.06, 10.363, 13.838], [1.031, 11.788, 14.307], [0.834, 6.076, 14.297], [3.368, 2.087, 16.396], [0.968, 0.683, 16.404], [3.366, 4.8, 16.419], [0.956, 3.425, 16.383], [3.369, 7.6, 16.417], [0.939, 6.204, 16.401], [3.369, 10.33, 16.356], [0.944, 8.96, 16.416], [3.389, 13.202, 16.375], [0.97, 11.759, 16.358], [0.146, 2.043, 18.54], [2.543, 0.671, 18.544], [0.136, 4.816, 18.536], [2.549, 3.427, 18.545], [0.144, 7.588, 18.536], [2.547, 6.203, 18.534], [0.136, 10.39, 18.498], [2.571, 8.995, 18.535], [0.158, 13.118, 18.524], [2.566, 11.758, 18.501], [1.747, 2.05, 20.675], [-0.676, 0.664, 20.675], [1.747, 4.821, 20.675], [-0.676, 3.435, 20.675], [1.747, 7.592, 20.675], [-0.676, 6.207, 20.675], [1.747, 10.364, 20.675], [-0.676, 8.978, 20.675], [1.747, 13.135, 20.675], [-0.676, 11.749, 20.675], [3.362, 2.05, 22.889], [0.939, 0.664, 22.889], [3.362, 4.821, 22.889], [0.939, 3.435, 22.889], [3.362, 7.592, 22.889], [0.939, 6.207, 22.889], [3.362, 10.364, 22.889], [0.939, 8.978, 22.889], [3.362, 13.135, 22.889], [0.939, 11.749, 22.889]]}, "run_times": ["search of a film's placings with PET-MAD (94 atoms): 105 s on 16 vCPUs (AMD EPYC).", "r²SCAN+rVV10 relaxation of a slab, 6 runs (40 to 94 atoms): 26 to 2,887 s each on 16 vCPUs (AMD EPYC, Intel Xeon).", "r²SCAN+rVV10 levels of a slab (94 atoms): 62 s on 16 vCPUs (AMD EPYC)."]}